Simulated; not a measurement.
{"material": "amorphous Hf₅₂Al₄₀La₈ oxide", "family": "amorphous high-κ oxides", "design": {"base": "Hf", "second": "Al", "second_percent": 40, "third": "La", "third_percent": 8, "fourth": null, "fourth_percent": 0, "nitrogen": 0}, "nominal_atomic_percent": {"Al": 14.49, "Hf": 18.84, "La": 2.9, "O": 63.77}, "method": "The learned potential PET-MAD-S 1.6 cooled 6 melts of about 101 atoms (starting temperature 4000 to 4400 K) at 88 to 96 K/ps, with its pressure corrected to DFT's, to 45% of their starting temperature, and then to 300 K in a few ps. r²SCAN+rVV10 then relaxed each glass's atoms and volume at 0 K. Springs kept the hot anions from pairing. So fast a quench leaves more disorder than a real glass has, and the composition may really crystallise or unmix. VASP then calculated the cells in r²SCAN+rVV10 at one k-point, without spin. A cell counts as relaxed if no force is over 0.15 eV/Å. A learned potential proposes how the ions follow a strain or a field, and directions in which it slides are pinned. That can leave one cell's modulus a fifth too high. The moduli are Voigt's averages, an upper bound. Neighbours are counted within 1.32 times the cation's usual distance to its three nearest anions, and their means are over the cations. The mean bond length averages each kind of bond's median. The formation energy is from the elements' crystals and molecules, whose runs had their own cutoff and k-meshes, with no correction. The electrons' responses are plain r²SCAN's. The spectrum is of independent electrons on a finer mesh, with the empty bands raised by HSE06's shift. Tauc's line is fitted where α is 30,000 to 200,000 per cm, and no gap is given where it ends well below the cells' lowest transitions. The index is at 633 nm, from ε∞ in a finite field, with that spectrum's dispersion.", "check_against_measurements": {"summary": "Against measurements on dense films and bulk glasses of oxides and oxynitrides, this method's mean error, and its root-mean-square error in a change, were: density 1% low and 5% (45 cases); Young's modulus 18% low and 21% (29 cases); index 1% high and 3% (34 cases); dielectric constant κ 3% low and 37% (76 cases); Tauc gap 13% low and 23% (31 cases, and 1 with no value). Over amorphous materials of all sorts, they were 1% high and 2% for 50 bond lengths, and 1% high and 13% for 53 coordination numbers. No formation energy or thermal conductivity was compared.", "properties": {"density": {"bar": "met", "least_change_taken_as_resolved": "12%"}, "Young's modulus": {"bar": "missed, with an error in a change of 21% (23% among films), against a bar of 11% and 64% for predicting no change", "least_change_taken_as_resolved": "26%"}, "refractive index": {"bar": "missed, with an error in a change of 4.1% among films, against a bar of 3.5% and 19% for predicting no change", "least_change_taken_as_resolved": "7%"}, "dielectric constant κ": {"bar": "missed, with an error in a change of 37% (45% among films), against a bar of 15% and 90% for predicting no change", "least_change_taken_as_resolved": "57%"}, "Tauc gap": {"bar": "missed, with an error in a change of 23%, against a bar of 9% and 39% for predicting no change", "least_change_taken_as_resolved": "26%"}, "mean bond length": {"bar": "missed, with an error in a change of 2.7% among films, against a bar of 2% and 22% for predicting no change", "least_change_taken_as_resolved": "4%"}, "mean coordination number": {"bar": "missed, with an error in a change of 13% (15% among films), against a bar of 10% and 69% for predicting no change", "least_change_taken_as_resolved": "17%"}}}, "density_g_per_cm3": {"mean": 7.151, "standard_error": 0.083, "cells": 6}, "youngs_modulus_gpa": {"mean": 149.349, "standard_error": 3.973, "cells": 6}, "refractive_index": {"mean": 1.943, "standard_error": 0.006, "cells": 4}, "static_dielectric_constant": {"mean": 14.655, "standard_error": 0.299, "cells": 4}, "tauc_gap_ev": {"mean": 5.688, "standard_error": 0.065, "cells": 4}, "mean_coordination": {"mean": 5.895, "standard_error": 0.058, "cells": 6}, "mean_bond_length_angstrom": {"mean": 2.062, "standard_error": 0.004, "cells": 6}, "formation_energy_ev_per_atom": {"mean": -3.548, "standard_error": 0.009, "cells": 6}, "reuss_lower_bound_on_youngs_modulus_gpa": 139.809, "neighbours": {"Al": {"O": {"number": 4.841, "median_distance_angstrom": 1.824}}, "Hf": {"O": {"number": 6.377, "median_distance_angstrom": 2.101}}, "La": {"O": {"number": 8.0, "median_distance_angstrom": 2.57}}, "O": {"Al": {"number": 1.101, "median_distance_angstrom": 1.824}, "Hf": {"number": 1.879, "median_distance_angstrom": 2.101}, "La": {"number": 0.372, "median_distance_angstrom": 2.57}}}, "spectrum": {"note": "Near and below the gap it includes the defect states that so fast a quench leaves.", "photon_energy_ev": [4.7, 5.2, 5.7, 6.2, 6.7, 7.2, 7.7, 8.2, 8.7], "epsilon_2": [0.0, 0.0, 0.033, 0.294, 0.974, 2.117, 3.185, 3.85, 4.186]}, "notes_on_the_results": {"remarks": ["HSE06's highest filled and lowest empty levels at Γ, which may be a defect's, lie 5.17, 5.55, 5.65, 5.64 eV apart in the cells. It puts the six levels on each side of the gap 1.16 eV further apart, on average, than r²SCAN does.", "Tauc's line is fitted to the cells' mean r²SCAN spectrum of independent electrons, raised by that much, where α is 30,000 to 200,000 cm⁻¹. α first reaches 10,000 cm⁻¹ at 5.90 eV and 100,000 cm⁻¹ at 6.60 eV.", "The cells' own indices are 1.933, 1.959, 1.943, 1.939, and those cells' mean density is 7.110 g/cm³."]}, "run_times": ["melt and quench on the learned potential PET-MAD-S 1.6 (with VASP's single points, to correct its pressure), 6 runs (97 to 102 atoms): 8,174 to 13,099 s each on 4 vCPUs (AMD EPYC).", "r²SCAN+rVV10 relaxation in VASP, 6 runs (97 to 102 atoms): 260 to 611 s each on 16 vCPUs (AMD EPYC, Intel Xeon).", "r²SCAN response to a field in VASP, 4 runs (97 to 102 atoms): 1,410 to 2,340 s each on 16 vCPUs (AMD EPYC, Intel Xeon).", "r²SCAN+rVV10 force constants in VASP, 4 runs (97 to 102 atoms): 652 to 970 s each on 16 vCPUs (AMD EPYC).", "r²SCAN+rVV10 elastic constants in VASP, 6 runs (97 to 102 atoms): 1,179 to 2,911 s each on 16 vCPUs (AMD EPYC).", "HSE06 levels in VASP, 4 runs (97 to 102 atoms): 226 to 531 s each on 16 vCPUs (AMD EPYC, Intel Xeon).", "r²SCAN optical spectrum in VASP, 4 runs (97 to 102 atoms): 616 to 1,304 s each on 16 vCPUs (AMD EPYC)."]}